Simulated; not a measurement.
{"formula": "Y5Ga4", "space_group": "C2/m", "property": "orbital make-up of the electronic states", "method": {"name": "r²SCAN, with Löwdin's projections of the states", "program": "our DFT code", "known_error": "In our tests on 61 crystals, our DFT code and VASP agreed within 0.05 eV on a centre and 1 point on a share nine times in ten, but another choice of orbitals often changes a share by 10 to 60% of itself, and typically moves a centre by 0.1 eV, or by 0.3 for an early metal's d and 0.7 for a metal's p."}, "notes": ["Our DFT code projects the states on free atoms' orbitals, made orthogonal by Löwdin's method, and our own script averages over energy, so counts and shares are approximate."], "caution": "The crystal's structure or ground state is in some doubt; see the notes after the results.", "values": {"filled_shells": null, "shares_at_the_fermi_level_percent": null}, "structure": {"cell": {"a": 10.882, "b": 4.41, "c": 10.051, "beta": 112.07}, "sites": [["Y", "2a", 0, 0, 0], ["Y", "4i", 0.1019, 0, 0.3918], ["Y", "4i", 0.2412, 0, 0.8224], ["Ga", "4i", 0.3865, 0, 0.3917], ["Ga", "4i", 0.4512, 0, 0.1673]], "relaxed_in": "r²SCAN", "starting_structure": "a calculated one from the Alexandria database"}, "ground_state": {"method": "r²SCAN", "program": "our DFT code", "energy_above_hull_meV_per_atom": 29, "magnetic_order": "ferromagnetic"}, "notes_on_the_results": {"notes": ["A run for this analysis departs from the ground state's: a moment differs by 0.28 μB. So one of the two isn't converged, or they are in different states. For that reason its figures, which follow, don't count as the crystal's values. Filled states per atom, of the shells that this analysis covers, with their centre, and in brackets their mean energies around the 10% and the 90% mark: Y 4d, 1.9 electrons at −1.45 eV (−5.26 to −0.23); Ga 4s, 1.1 electrons at −6.18 eV (−7.97 to −3.31); Ga 4p, 2.5 electrons at −1.72 eV (−4.91 to −0.52). Energies are from the Fermi level, and states are counted down to −17 eV. A shell may have gaps between its marks, and a little weight in a distant band can pull either one far out. The d shell of Y is wide enough to take in part of its neighbours' states, so its count can be too high.", "A run for this analysis departs from the ground state's: a moment differs by 0.28 μB. So one of the two isn't converged, or they are in different states. For that reason its figures, which follow, don't count as the crystal's values. States at the Fermi level, per eV and per atom of each element: Y 4d 0.647, Ga 4s 0.010 and Ga 4p 0.186. So the states there are 75% Y 4d, 1% Ga 4s, 17% Ga 4p and 7% in other orbitals. The d shell of Y is wide enough to take in part of its neighbours' states, so its share can be too high. All the states, of both spins, per eV and atom: 0.478 at the Fermi level. Below it they average 0.683 over 0.3 eV and 0.866 over 1.5 eV, and above it 0.686 and 0.691. Within 1.5 eV of the Fermi level, and averaged over about 0.1 eV, that density is highest (1.40) at −0.75 eV, and stays above half of that from −1.13 to −0.18 eV. It is lowest (0.48) at the Fermi level.", "The remaining notes are on the crystal's structure and ground state.", "DFT often gives a metal weak moments that the real one lacks, so this one's may not be real."]}, "run_times": {"this_property": ["Our DFT code, r²SCAN single point with density of states, 4 runs (9 atoms, 17×17×17 k-mesh for the density of states, spin-polarised): from 3.9 min (9×9×9 k-mesh) to 9.8 min (14×14×14 k-mesh) on 16 vCPUs (AMD EPYC), summing to 28 min."]}}